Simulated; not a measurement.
{"formula": "La2BeSb4", "space_group": "P-4m2", "property": "relaxed structure and formation energy", "method": {"name": "r²SCAN+rVV10", "program": "dft"}, "notes": ["A learned potential took the relaxation's first steps, and DFT finished it. No distortion of lower symmetry was looked for, except any that an order of spins or orbitals brings, so the crystal may be unstable against one.", "The values with spin–orbit coupling rest on a further run, with no atom moved. All the others leave it out.", "The hull is built from a list of measured and predicted phases of these elements, in the same method. Most of those were relaxed by a learned potential and then loosely by DFT, which in a few left the potential's cell as it was.", "The states at the Fermi level are averaged over about 0.1 eV.", "A label such as Sb1 counts that element's sites, in the structure's order.", "The formation energy is relative to double hcp La, hcp Be and rhombohedral Sb.", "Our list of phases has no other structure of this formula, so none was compared."], "values": {"formation_energy_eV_per_atom": -0.902, "energy_above_hull_meV_per_atom": 0, "cohesive_energy_eV_per_atom": 4.26, "band_gap_eV": 0.0, "states_at_fermi_level_per_eV_per_atom": 0.33, "unenhanced_sommerfeld_coefficient_mJ_per_K2_per_mol_of_atoms": 0.78, "density_g_per_cm3": 6.75, "volume_Å3_per_atom": 27.18, "magnetic_order": "none", "formation_energy_with_spin_orbit_eV_per_atom": -0.907, "band_gap_with_spin_orbit_eV": 0.0, "states_at_fermi_level_with_spin_orbit_per_eV_per_atom": 0.34, "dimensions_of_bonding": 3, "is_polar": false, "nearest_neighbours_Å": {"Be–Sb": 2.53, "Sb–Sb": 3.08, "La–Be": 3.24}, "neighbours": {"La": "2 Be at 3.24 Å and 9 Sb (4 at 3.27, 4 at 3.40 and 1 at 3.69 Å)", "Be": "4 Sb at 2.53 Å and 4 La at 3.24 Å", "Sb1": "4 Sb at 3.08 Å and 4 La at 3.40 Å", "Sb2": "4 Sb at 3.08 Å and 4 La at 3.40 Å", "Sb3": "2 Be at 2.53 Å (119° apart) and 5 La (4 at 3.27 and 1 at 3.69 Å)"}, "lowest_mixture_of_other_formulas": [{"formula": "LaSb2", "space_group": "Cmce", "share_of_atoms": 0.857, "formation_energy_eV_per_atom": -1.043, "structure_is_from": "the Materials Project"}, {"formula": "Be", "share_of_atoms": 0.143}], "energy_above_that_mixture_meV_per_atom": -8}, "structure": {"cell": {"a": 4.356, "c": 10.028}, "sites": [["La", "2g", 0, 0.5, 0.2396], ["Be", "1a", 0, 0, 0], ["Sb", "1c", 0.5, 0.5, 0.5], ["Sb", "1d", 0, 0, 0.5], ["Sb", "2g", 0, 0.5, 0.8714]], "relaxed_in": "r²SCAN+rVV10", "before_relaxation": {"source": "a guess, made by putting other elements into another crystal's structure, and relaxing or resizing it with learned potentials", "space_group": "P-4m2", "cell": {"a": 4.384, "c": 9.981}, "sites": [["La", "2g", 0, 0.5, 0.2383], ["Be", "1a", 0, 0, 0], ["Sb", "1c", 0.5, 0.5, 0.5], ["Sb", "1d", 0, 0, 0.5], ["Sb", "2g", 0, 0.5, 0.8726]]}}, "notes_on_the_results": {"notes": ["The relaxed crystal is itself among the listed phases, one built by analogy with a form of La₂ZnSb₄.", "No moments survive from a start with parallel spins."], "on_the_method": {"known_error": "On compounds with a large volume per atom in our tests, it missed measured formation enthalpies by 0.06 eV per atom and volumes by 1.7% on average. Its competing phases and elements may have used any of our builds. Put on one zero, their energies agreed within 0.13 meV per atom in nine of ten, but about one magnetic run in fifty ended in another state."}}, "run_times": {"relaxation_and_ground_state": ["The learned potential PET-MAD, first guess at the structure, which DFT may not use (7 atoms): 9 s on 4 vCPUs (Intel Xeon).", "r²SCAN+rVV10 single point, 4 runs (7 atoms): from 9 s (192 k-points, light settings) to 22 s (486 k-points) on 4 vCPUs (Intel Xeon), summing to 67 s.", "r²SCAN+rVV10 relaxation, 2 runs (7 atoms): 10 s (196 k-points, 6 steps) and 15 s (486 k-points, 5 steps) on 16 vCPUs (Intel Xeon).", "r²SCAN+rVV10 single point with band energies (7 atoms, 256 k-points, bands at 126 k-points): 12 s on 16 vCPUs (Intel Xeon).", "r²SCAN+rVV10 single point with density of states (7 atoms, 147 k-points, 1,176-point k-mesh for the density of states): 12 s on 16 vCPUs (Intel Xeon).", "r²SCAN+rVV10+SOC single point with density of states (7 atoms, 147 k-points, 1,176-point k-mesh for the density of states): 40 s on 16 vCPUs (Intel Xeon).", "Together these used 29 vCPU-minutes."]}}